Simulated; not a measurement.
{"formula": "Ba2Ge5Si3O18", "space_group": "P-6", "property": "surface energy and band edges", "of": {"face": "(1 0 -1 0)", "terminations": ["2 O, with Ge2O2 at 0.14 Å beneath it as cut", "2 O, with 2 O at 0.10 Å and 2 Ba at 0.67 Å beneath it as cut"]}, "method": {"name": "r²SCAN on a slab", "program": "dft"}, "notes": ["The slab's two sides differ, so its energy and stress are their means, and any pair of numbers is in the order of the terminations.", "The slab is bare and stoichiometric. A learned potential (PET-OMat) chose its cut.", "The remaining notes are on the crystal's structure and ground state.", "The gap in r²SCAN is typically 20 to 30% too narrow, by our tests."], "caution": "Some of these results are doubtful; see the notes after them.", "values": {"mean_surface_energy_J_per_m2": null, "ionisation_energy_eV": null, "electron_affinity_eV": null}, "structure": {"cell": {"a": 6.692, "c": 9.763}, "sites": [["Ba", "2g", 0, 0, 0.2532], ["Ge", "2h", "1/3", "2/3", 0.2579], ["Ge", "3j", 0.4496, 0.0247, 0], ["Si", "3k", 0.457, 0.4153, 0.5], ["O", "3j", 0.3845, 0.2518, 0], ["O", "3k", 0.4105, 0.1481, 0.5], ["O", "6l", 0.0987, 0.6666, 0.3628], ["O", "6l", 0.1152, 0.4237, 0.1487]], "relaxed_in": "r²SCAN", "starting_structure": "a calculated one from the Materials Project", "slab": {"atoms": 84, "thickness_A": 17.4, "surface_cell": {"a": 6.69, "b": 9.76, "gamma": 90.0}}}, "ground_state": {"method": "r²SCAN", "program": "dft", "energy_above_hull_meV_per_atom": 12, "magnetic_order": "none"}, "notes_on_the_results": {"notes": ["As cut, the slab has an electric field inside, from a polar cut or from charge that passes between its sides, and it wasn't relaxed. Another termination of this face needn't have one. Such a field tilts a slab's levels, and makes its energy depend on its thickness. So its figures are unreliable, and none is given as a value.", "The cut breaks 9.2 Ba–O (2.74 to 3.35 Å) and 6.1 Ge–O (1.87 to 1.88 Å) bonds per nm², besides 3.1 Ba–O (3.41 Å) contacts, for the two new faces together."], "on_the_method": {"known_error": "None applies, since it gives no value."}}, "run_times": {"this_property": ["The learned potential PET-OMat, first guess at the structure, which DFT may not use (28 atoms): 12 s on 4 vCPUs (AMD EPYC).", "The learned potential PET-OMat, screening and relaxations of candidate slabs, 6 runs: from 2.2 min to 14 min (both of those: at most 128 atoms, 1 face) on 16 vCPUs, summing to 45 min.", "r²SCAN single point, 21 runs: from 32 s (56 atoms, 30 k-points) to 41 min (168 atoms, 45 k-points, cell with vacuum) on 16 vCPUs (Intel Xeon), summing to 3.3 h.", "r²SCAN single point, 3 runs (28 atoms): from 47 s (45 k-points) to 55 s (30 k-points) on 4 vCPUs (Intel Xeon), summing to 2.5 min.", "r²SCAN single point, 3 runs: from 39 s (28 atoms, 42 k-points) to 4.3 min (28 atoms, 105 k-points) on 4 vCPUs, summing to 5.6 min.", "r²SCAN single point, 3 runs: from 89 s (84 atoms, 15 k-points, cell with vacuum) to 2.3 min (28 atoms, 648 k-points) on 16 vCPUs (AMD EPYC), summing to 5.4 min.", "r²SCAN relaxation in a fixed cell (84 atoms, 6 k-points, cell with vacuum, 9 steps): 67 s on 16 vCPUs (AMD EPYC).", "r²SCAN single point with band energies, 2 runs (28 atoms, bands at 1 k-point): 18 s (18 k-points) and 20 s (3×3×3 k-mesh) on 4 vCPUs (Intel Xeon).", "HSE06 single point with band energies (28 atoms, 18 k-points, bands at 1 k-point): 44 s on 16 vCPUs (AMD EPYC).", "Together these used 67 vCPU-hours.", "These runs were for 8 cuts of its faces together."]}}